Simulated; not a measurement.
{"formula": "Cs3SbSe4", "space_group": "Pnma", "property": "effective masses", "method": {"name": "r²SCAN+rVV10 without spin–orbit coupling or phonons, as the bare bands' conductivity masses, averaged over each edge's carriers at 300 K", "program": "The DFT code and BoltzTraP2 26.3.1", "known_error": "We have no test on bands as narrow as its holes', whose masses depend strongly on the functional, and whose real carriers often hop as small polarons, while in our tests the electrons' masses of 12 semiconductors were 8% off HSE06's."}, "notes": ["A carrier's mass is the harmonic mean over directions.", "The distance to the next band is the least at one k-point, among the states within 0.1 eV of the edge.", "A density-of-states mass gives the effective density of states at 300 K, and can lie under the conductivity mass where a band isn't parabolic.", "Spin–orbit coupling on its heavy atoms can change the masses markedly.", "The remaining notes are on the crystal's structure and ground state.", "The gap in r²SCAN+rVV10 is typically 20 to 30% too narrow, by our tests."], "caution": "The crystal's structure or ground state is in some doubt; see the notes after the results.", "structure": {"cell": {"a": 10.166, "b": 11.937, "c": 10.385}, "sites": [["Cs", "4c", 0.1475, 0.25, 0.0932], ["Cs", "8d", 0.0482, 0.5408, 0.303], ["Sb", "4c", 0.2266, 0.25, 0.5245], ["Se", "4c", 0.0041, 0.25, 0.4223], ["Se", "4c", 0.1979, 0.25, 0.7617], ["Se", "8d", 0.1541, 0.5769, 0.9628]], "relaxed_in": "r²SCAN+rVV10", "starting_structure": "a calculated one from the Materials Project"}, "values": {"electron_mass_mₑ": 0.76, "electron_masses_by_direction_mₑ": {"along b": 0.45, "along c": 1.1, "along a": 1.2}, "electron_density_of_states_mass_mₑ": 0.71, "effective_density_of_conduction_states_at_300_K_per_cm3": 1.5e+19, "conduction_bottom_at": "Γ", "distance_to_the_next_conduction_band_eV": 0.18, "hole_mass_mₑ": 8.3, "hole_masses_by_direction_mₑ": {"along a": 6.5, "along b": 7.2, "along c": 15}, "hole_density_of_states_mass_mₑ": 5.7, "effective_density_of_valence_states_at_300_K_per_cm3": 3.4e+20, "valence_top_at": "Γ", "distance_to_the_next_valence_band_eV": 0.0}, "ground_state": {"method": "r²SCAN+rVV10", "program": "dft", "energy_above_hull_meV_per_atom": 0, "magnetic_order": "none"}, "notes_on_the_results": {"notes": ["The remaining notes are on the crystal's structure and ground state.", "Learned potentials relaxed some other structures of this formula and put them higher, and DFT didn't calculate them, so one may still be lower."]}, "run_times": {"this_property": ["r²SCAN+rVV10 single point with band energies, 6 runs (32 atoms, 8 k-points): from 12 s (bands at 4 k-points) to 4.4 min (bands at 320 k-points) on 16 vCPUs (AMD EPYC), summing to 10 min.", "BoltzTraP2, band interpolation and Boltzmann transport (32 atoms, 20 bands, 285 irreducible k-points): 6 s on 4 vCPUs (AMD EPYC).", "Together these used 2.8 vCPU-hours."]}}